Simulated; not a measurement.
{"formula": "Al2SbAs", "space_group": "P-4m2", "property": "a dopant's or impurity's charge states, levels and formation energy", "of": {"defect": "Bi on Al's site"}, "series": ["Guests on Al's site in Al2SbAs (P-4m2)", "Bi on Al's site in different crystals"], "results": {"r²SCAN+rVV10": {"method": {"name": "r²SCAN+rVV10 supercell at one k-point, searched from several starting structures in PBEsol, corrected for its size, and set against HSE06's band edges, with the energies of the states that are stable or nearly so from a larger supercell of 96 atoms at four k-points", "program": "VASP 6.6.1 for the supercells and the alignment of the band edges, and our DFT code for the host's permittivities, gap in HSE06 and competing phases, with our own scripts for the search, the relaxations and the size correction", "known_error": "As it's run here, against 16 measured levels of s and p elements on a site (12 in Si or Ge), this method was 0.09 eV off on average, or 7% of the gap (34% at worst), where guessing mid-gap is 31% off. That passed our mark. It gave no value for 2 more. The tests of the method as it's run here weren't blind: the calculation, and our rules for which values count, were refined after results on those cases had been seen, though nothing was fitted to them. Formation energies were checked only for 8 interstitial 3d metals in Si, and were 0.43 eV (16%) from measured ones on average, and mostly too low.", "formation_energies": "They are VASP's, all raised by 0.01 eV, which is our DFT code's difference from it on single points at a charge of 0, each with its own elements. That is because VASP's PAW files here are lighter."}, "values": {"host_band_gap_in_HSE06_eV": 1.33, "stable_charges": [2, 1, 0], "further_charges_may_be_stable": true, "transition_levels": [{"charges": "+2/+1", "above_valence_band_eV": 0.13, "below_conduction_band_eV": 1.21}, {"charges": "+1/0", "above_valence_band_eV": 0.6, "below_conduction_band_eV": 0.73}], "formation_energy_with_fermi_level_at_valence_band_top_eV": {"+2": 0.81, "+1": 0.94, "0": 1.54}, "formation_energy_with_fermi_level_in_mid_gap_eV": 1.54, "growth_for_these_energies": {"favours_the_defect": "most", "chemical_potentials_from_elements_at_0_K_eV": {"Bi": 0.0, "Al": -0.45}, "in_equilibrium_with": ["the phases into which the crystal would decompose, in its place", "solid BiSb from the Materials Project", "solid AlSb from the Materials Project"]}, "unpaired_electrons": {"+2": 0, "+1": 1, "0": 0}, "capture_of_a_carrier": {"check_of_the_relaxation_energy": {"method": "r²SCAN+rVV10 in VASP, on its own structures, corrected for each cell's size", "in_the_first_supercell_at_one_k_point_eV": 0.14, "in_96_atoms_with_four_k_points_eV": 0.12}, "charge_before": 1, "captures": "electron", "zero_phonon_line_eV": 0.73, "relaxation_energy_eV": 0.14, "mean_phonon_energy_meV": 29, "huang_rhys_factor": 4.7, "classical_barrier_to_nonradiative_capture_eV": 0.64, "emission_peak_if_radiative_eV": 0.6, "emission_width_at_300_K_eV": 0.21}}, "bader_charges": {"method": "Bader's partition of r²SCAN+rVV10's density in our DFT code, on VASP's structures and spins, in units of e. They are usually much smaller than formal charges.", "by_the_cell's_charge": {"+2": {"guest": 0.39, "atom_that_it_replaces": 1.99, "nearest_neighbours": [{"element": "Sb", "count": 2, "mean_charge": -1.21, "in_the_perfect_crystal": -1.91}, {"element": "As", "count": 2, "mean_charge": -1.45, "in_the_perfect_crystal": -2.06}]}, "+1": {"guest": 0.44, "atom_that_it_replaces": 1.99, "nearest_neighbours": [{"element": "Sb", "count": 2, "mean_charge": -1.36, "in_the_perfect_crystal": -1.91}, {"element": "As", "count": 2, "mean_charge": -1.6, "in_the_perfect_crystal": -2.06}]}, "0": {"guest": 0.5, "atom_that_it_replaces": 1.99, "nearest_neighbours": [{"element": "Sb", "count": 2, "mean_charge": -1.47, "in_the_perfect_crystal": -1.91}, {"element": "As", "count": 2, "mean_charge": -1.8, "in_the_perfect_crystal": -2.06}]}}}, "second_code": {"method": "Our DFT code repeated the stable states in r²SCAN+rVV10 as single points on VASP's structures and spins, with its own PAW files and its own energies of the elements. It then searched each for a lower electronic state, with the spin free and the atoms held. The structures, the band edges, any change in a larger supercell and any hydrogen-like estimate are taken from the first calculation, so those aren't checked.", "levels_above_valence_band": {"(+2/+1)": {"VASP_eV": 0.13, "dft_eV": 0.14, "difference_as_percent_of_the_gap": 1.4}, "(+1/0)": {"VASP_eV": 0.6, "dft_eV": 0.61, "difference_as_percent_of_the_gap": 1.3}}, "formation_energy_from_the_elements_in_mid_gap": {"VASP_eV": 1.97, "dft_eV": 1.98, "difference_as_percent": 0.8}, "search_by_charge": {"+2": "It found no state more than 0.05 eV lower.", "+1": "It found no state more than 0.05 eV lower.", "0": "It found no state more than 0.05 eV lower."}}, "g0w0": {"method": "Our DFT code ran G₀W₀ from r²SCAN, without spin–orbit coupling, on the host's own cell, with a k-mesh of 4×4×3, and on the defect's closed shells, with the supercell's 48 sites and one k-point. A closed shell's quasiparticle gives the level with the atoms held, and our own code corrects that for the cell's size, taking its charge as a point. VASP's energy of the relaxation that follows is added where an electron leaves, and subtracted where one arrives. A level that takes several electrons at once is the mean of its steps. These levels weren't converged in the cell's size or checked against measurements, and a d or f level can depend strongly on the functional from which G₀W₀ starts.", "host's_gap_eV": 1.6, "levels": {"(+2/+1)": {"r²SCAN+rVV10's_level_as_percent_of_HSE06's_gap": 10, "G₀W₀'s_level_above_its_valence_band_eV": 0.21, "as_percent_of_its_gap": 13, "steps": [{"from_charge": 2, "to_charge": 1, "G₀W₀'s_level_with_the_atoms_held_eV": 0.29, "r²SCAN+rVV10's_relaxation_energy_eV": 0.16, "change_in_a_larger_supercell_eV": 0.07}]}, "(+1/0)": {"r²SCAN+rVV10's_level_as_percent_of_HSE06's_gap": 45, "G₀W₀'s_level_above_its_valence_band_eV": 0.7, "as_percent_of_its_gap": 44, "steps": [{"from_charge": 0, "to_charge": 1, "G₀W₀'s_level_with_the_atoms_held_eV": 0.52, "r²SCAN+rVV10's_relaxation_energy_eV": 0.12, "change_in_a_larger_supercell_eV": 0.06}]}}}}, "HSE06": {"method": {"name": "HSE06 supercell at one k-point, with the atoms relaxed from where r²SCAN+rVV10 left them after a search in PBEsol, and corrected for its size, with r²SCAN+rVV10's changes of energy in a larger supercell of 96 atoms at four k-points", "program": "Our DFT code, after the semilocal runs in VASP 6.6.1, with our own scripts for the search, the relaxations and the size correction", "known_error": "As it's run here, against 18 measured levels of s and p elements on a site (13 in Si or Ge), this method was 0.08 eV off on average, or 9% of the gap (36% at worst), and mostly too high, where guessing mid-gap is 32% off. That passed our mark. The tests of the method as it's run here weren't blind: the calculation, and our rules for which values count, were refined after results on those cases had been seen, though nothing was fitted to them."}, "values": {"host_band_gap_eV": 1.34, "stable_charges": [2, 1, 0], "further_charges_may_be_stable": true, "transition_levels": [{"charges": "+2/+1", "above_valence_band_eV": 0.15, "below_conduction_band_eV": 1.19}, {"charges": "+1/0", "above_valence_band_eV": 0.58, "below_conduction_band_eV": 0.76}], "capture_of_a_carrier": {"check_of_the_relaxation_energy": {"method": "r²SCAN+rVV10 in VASP, on its own structures, corrected for each cell's size", "in_the_first_supercell_at_one_k_point_eV": 0.14, "in_96_atoms_with_four_k_points_eV": 0.12}, "charge_before": 1, "captures": "electron", "zero_phonon_line_eV": 0.76, "relaxation_energy_eV": 0.14, "mean_phonon_energy_meV": 30, "huang_rhys_factor": 4.8, "classical_barrier_to_nonradiative_capture_eV": 0.67, "emission_peak_if_radiative_eV": 0.62, "emission_width_at_300_K_eV": 0.21}}}, "DD-RSH-CAM": {"method": {"name": "DD-RSH-CAM supercell at one k-point, with the atoms relaxed from where r²SCAN+rVV10 left them after a search in PBEsol, and corrected for its size, with r²SCAN+rVV10's changes of energy in a larger supercell of 96 atoms at four k-points", "program": "Our DFT code, after the semilocal runs in VASP 6.6.1, with our own scripts for the search, the relaxations and the size correction", "known_error": "As it's run here, against 16 measured levels of s and p elements on a site (13 in Si or Ge), this method was 0.10 eV off on average, or 10% of the gap (42% at worst), and mostly too high, where guessing mid-gap is 31% off. That passed our mark. It gave no value for 2 more. The tests of the method as it's run here weren't blind: the calculation, and our rules for which values count, were refined after results on those cases had been seen, though nothing was fitted to them."}, "values": {"host_band_gap_eV": 1.42, "stable_charges": [2, 1, 0], "further_charges_may_be_stable": true, "transition_levels": [{"charges": "+2/+1", "above_valence_band_eV": 0.21, "below_conduction_band_eV": 1.21}, {"charges": "+1/0", "above_valence_band_eV": 0.64, "below_conduction_band_eV": 0.79}], "capture_of_a_carrier": {"check_of_the_relaxation_energy": {"method": "r²SCAN+rVV10 in VASP, on its own structures, corrected for each cell's size", "in_the_first_supercell_at_one_k_point_eV": 0.14, "in_96_atoms_with_four_k_points_eV": 0.12}, "charge_before": 1, "captures": "electron", "zero_phonon_line_eV": 0.79, "relaxation_energy_eV": 0.14, "mean_phonon_energy_meV": 30, "huang_rhys_factor": 4.8, "classical_barrier_to_nonradiative_capture_eV": 0.74, "emission_peak_if_radiative_eV": 0.65, "emission_width_at_300_K_eV": 0.21}}}}, "agreement": "The functionals r²SCAN+rVV10, HSE06 and DD-RSH-CAM agree that this defect can turn positive (a donor level), and that it is stable at a charge of +2, +1 and 0. A level counts here however deep it is, and needn't dope the crystal. Further charges may be stable in each. Of the levels that can be compared, (+2/+1) differs most: r²SCAN+rVV10, HSE06 and DD-RSH-CAM put it 10%, 11% and 15% of the way up their gaps, and differ by 5% of the gap. These results aren't independent: the hybrids start from r²SCAN+rVV10's structures and spins, or from each other's, and try no other charge, and r²SCAN+rVV10 takes HSE06's band edges.", "formation_energy_from_the_elements_in_mid_gap": {"about": "The guest comes from its element at 0 K, and any atom that it replaces returns to its own, so no compound limits their chemical potentials. The Fermi level is in the middle of HSE06's gap, and each method has its own lowest charge there. The elements have r²SCAN's structures and magnetic orders in each method, but for weak moments and moves worth under 0.05 eV, and any change that r²SCAN found in a larger supercell is added in each. Unless it's noted otherwise, the r²SCAN and rev-vdW-DF2 values are VASP's, shifted by our DFT code's difference from it on single points in r²SCAN. The HSE06 value comes from the same code and supercells as its levels, with no dispersion forces. The rev-vdW-DF2 value comes from single points in VASP on r²SCAN's structures and spins, at each charge within 0.5 eV of the lowest in r²SCAN. HSE06's and rev-vdW-DF2's formation energies haven't been checked against measurements.", "r²SCAN+rVV10": {"program": "VASP, shifted towards our DFT code", "charge": 0, "energy_eV": 1.98}, "HSE06": {"program": "our DFT code", "charge": 0, "energy_eV": 2.11, "by_charge_with_fermi_level_at_valence_band_top_eV": {"+2": 1.38, "+1": 1.53, "0": 2.11}}, "rev-vdW-DF2": {"program": "VASP, shifted towards our DFT code", "charge": 0, "energy_eV": 1.95}, "agreement": {"on_the_sign": "they agree", "spread_eV": 0.16, "spread_as_percent_of_the_mean_size": 8}}, "explaining_quantities": {"about": "These are for the first supercell, and the charges that came out stable, except those whose energy is only an estimate. Each functional relaxes from the last one's structure, and stops once it's predicted to gain under 8 meV more (16 in r²SCAN, after its first step), so distances may be a few hundredths of an Å off its own minimum, or still the last one's. One k-point can split bonds that should be equal, by as much as 6% for a soft centre in a narrow gap, and so a splitting of that size doesn't show a real distortion. A guest's move off its site may be false too. Orbitals are Kohn–Sham ones at the supercell's one k-point, which misses the band edges, and count from that functional's own valence-band top with no correction for the cell's charge, so they aren't transition levels. The nearest atoms needn't all be bonded.", "host_band_edges_on_r²SCAN+rVV10's_structure_with_the_mean_potentials_aligned": {"r²SCAN+rVV10": {"valence_band_top_eV": 0.0, "conduction_band_bottom_eV": 1.02}, "HSE06": {"valence_band_top_eV": -0.25, "conduction_band_bottom_eV": 1.08}}, "host_static_permittivity_in_r²SCAN_principal_values": [11.1, 11.1, 11.2], "r²SCAN+rVV10": {"moments_and_shares": "within VASP's atomic spheres", "nearest_atoms_of_the_replaced_atom_Å": {"As": [2.49, 2.5], "Sb": [2.63, 2.63]}, "by_charge": {"+2": {"no_atom_moved_in_this_functional": true, "nearest_atoms_Å": {"As": [2.75, 2.76], "Sb": [2.86, 2.86]}, "guest_off_its_site_Å": 0.04, "largest_move_of_a_host_atom_Å": 0.27, "the_cell's_moment_μB": 0, "highest_filled_orbital": {"eV": -0.41, "percent_on_the_guest": 1}, "lowest_empty_orbital": {"eV": 0.29, "percent_on_the_guest": 18}}, "+1": {"no_atom_moved_in_this_functional": true, "nearest_atoms_Å": {"As": [2.81, 2.82], "Sb": [2.89, 2.89]}, "guest_off_its_site_Å": 0.09, "largest_move_of_a_host_atom_Å": 0.38, "the_cell's_moment_μB": 1, "moment_on_the_guest_μB": -0.01, "highest_filled_orbital": {"eV": 0.1, "percent_on_the_guest": 17}, "lowest_empty_orbital": {"eV": 0.5, "percent_on_the_guest": 17}}, "0": {"no_atom_moved_in_this_functional": true, "nearest_atoms_Å": {"As": [2.86, 2.87], "Sb": [2.91, 2.91]}, "guest_off_its_site_Å": 0.18, "largest_move_of_a_host_atom_Å": 0.48, "the_cell's_moment_μB": 0, "highest_filled_orbital": {"eV": 0.36, "percent_on_the_guest": 16}, "lowest_empty_orbital": {"eV": 1.44, "percent_on_the_guest": 14}}}}, "HSE06": {"moments_and_shares": "Hirshfeld's and Voronoi's, in our DFT code", "nearest_atoms_of_the_replaced_atom_Å": {"As": [2.5, 2.5], "Sb": [2.62, 2.62]}, "by_charge": {"+2": {"nearest_atoms_Å": {"As": [2.72, 2.72], "Sb": [2.84, 2.84]}, "guest_off_its_site_Å": 0.03, "largest_move_of_a_host_atom_Å": 0.23, "the_cell's_moment_μB": 0, "highest_filled_orbital": {"eV": -0.45, "percent_on_the_guest": 0}, "lowest_empty_orbital": {"eV": 0.73, "percent_on_the_guest": 11}}, "+1": {"nearest_atoms_Å": {"As": [2.8, 2.81], "Sb": [2.87, 2.87]}, "guest_off_its_site_Å": 0.1, "largest_move_of_a_host_atom_Å": 0.37, "the_cell's_moment_μB": 1, "moment_on_the_guest_μB": 0.05, "highest_filled_orbital": {"eV": 0.22, "percent_on_the_guest": 10}, "lowest_empty_orbital": {"eV": 0.88, "percent_on_the_guest": 10}}, "0": {"nearest_atoms_Å": {"As": [2.85, 2.87], "Sb": [2.89, 2.89]}, "guest_off_its_site_Å": 0.18, "largest_move_of_a_host_atom_Å": 0.47, "the_cell's_moment_μB": 0, "highest_filled_orbital": {"eV": 0.43, "percent_on_the_guest": 9}, "lowest_empty_orbital": {"eV": 1.78, "percent_on_the_guest": 6}}}}, "DD-RSH-CAM": {"moments_and_shares": "Hirshfeld's and Voronoi's, in our DFT code", "nearest_atoms_of_the_replaced_atom_Å": {"As": [2.5, 2.5], "Sb": [2.62, 2.62]}, "by_charge": {"+2": {"nearest_atoms_Å": {"As": [2.72, 2.73], "Sb": [2.84, 2.84]}, "guest_off_its_site_Å": 0.03, "largest_move_of_a_host_atom_Å": 0.24, "the_cell's_moment_μB": 0, "highest_filled_orbital": {"eV": -0.45, "percent_on_the_guest": 0}, "lowest_empty_orbital": {"eV": 0.85, "percent_on_the_guest": 11}}, "+1": {"nearest_atoms_Å": {"As": [2.8, 2.82], "Sb": [2.88, 2.88]}, "guest_off_its_site_Å": 0.1, "largest_move_of_a_host_atom_Å": 0.37, "the_cell's_moment_μB": 1, "moment_on_the_guest_μB": 0.06, "highest_filled_orbital": {"eV": 0.22, "percent_on_the_guest": 10}, "lowest_empty_orbital": {"eV": 1.0, "percent_on_the_guest": 10}}, "0": {"nearest_atoms_Å": {"As": [2.85, 2.88], "Sb": [2.9, 2.9]}, "guest_off_its_site_Å": 0.19, "largest_move_of_a_host_atom_Å": 0.48, "the_cell's_moment_μB": 0, "highest_filled_orbital": {"eV": 0.42, "percent_on_the_guest": 9}, "lowest_empty_orbital": {"eV": 1.85, "percent_on_the_guest": 6}}}}}, "structure": {"host": {"relaxed_in": "r²SCAN+rVV10", "relaxed_by": "our DFT code", "cell": {"a": 4.179, "c": 5.918}, "sites": [["Al", "2g", 0, 0.5, 0.2691], ["Sb", "1a", 0, 0, 0], ["As", "1c", 0.5, 0.5, 0.5]], "starting_structure": "an ordered model of a disordered alloy, made by putting other elements into a structure from the Materials Project or the Crystallography Open Database and relaxing it with the learned potential PET-OMat"}, "defect_in_r²SCAN+rVV10": {"supercell_vectors_Å": [[-4.179, -8.358, -5.918], [4.179, -8.358, 5.918], [-8.358, 4.179, 5.918]], "the_16_nearest_atoms_from_the_guest_by_charge_Å": {"+2": [["As", -2.27, 0.01, 1.55], ["As", 2.28, 0.0, 1.55], ["Sb", 0.0, 2.3, -1.7], ["Sb", 0.0, -2.3, -1.71], ["Al", -2.08, -2.16, 2.82], ["Al", -2.09, 2.17, 2.81], ["Al", 2.1, -2.16, 2.81], ["Al", 2.09, 2.16, 2.82], ["Al", 0.0, -4.23, 0.1], ["Al", -0.02, 4.24, 0.1], ["Al", -4.25, 0.0, 0.01], ["Al", 4.26, 0.01, 0.01], ["Al", -2.16, 2.06, -3.21], ["Al", -2.17, -2.06, -3.21], ["Al", 2.16, -2.07, -3.22], ["Al", 2.17, 2.09, -3.21]], "+1": [["As", -2.42, 0.01, 1.43], ["As", 2.41, 0.02, 1.47], ["Sb", -0.01, -2.24, -1.82], ["Sb", 0.0, 2.24, -1.82], ["Al", -2.13, -2.14, 2.66], ["Al", -2.15, 2.15, 2.66], ["Al", 2.14, -2.12, 2.69], ["Al", 2.12, 2.15, 2.7], ["Al", 0.03, -4.18, -0.05], ["Al", -0.03, 4.19, -0.05], ["Al", 4.31, 0.03, -0.09], ["Al", -4.33, 0.0, -0.13], ["Al", 2.13, -2.07, -3.33], ["Al", -2.14, 2.08, -3.33], ["Al", -2.16, -2.07, -3.33], ["Al", 2.15, 2.09, -3.33]], "0": [["As", -2.52, 0.0, 1.34], ["As", 2.51, 0.03, 1.39], ["Sb", 0.0, 2.2, -1.9], ["Sb", -0.01, -2.2, -1.91], ["Al", -2.18, -2.1, 2.57], ["Al", 2.16, -2.07, 2.6], ["Al", -2.19, 2.11, 2.56], ["Al", 2.15, 2.12, 2.61], ["Al", 0.05, -4.14, -0.14], ["Al", -0.04, 4.16, -0.15], ["Al", 4.35, 0.04, -0.16], ["Al", -4.37, -0.01, -0.22], ["Al", 2.12, -2.08, -3.42], ["Al", 2.13, 2.09, -3.42], ["Al", -2.14, 2.1, -3.42], ["Al", -2.16, -2.09, -3.42]]}}}, "notes": {"on all the methods": ["Charges from +2 to 0 were calculated, in a supercell of 48 atoms whose images lie 11.1 Å apart. There, at one mean-value k-point, away from Γ, VASP relaxed 24 defect structures with PBEsol, and then, with r²SCAN+rVV10, the best at each charge that the defect held. A relaxation stops, often at its first step in the second functional, once it is predicted to gain under 4 meV more in the first or 8 meV in the second (16 after its first step), and that gain is counted. One that runs out of steps may have up to 50 meV left. The size correction (after Kumagai and Oba) uses a static permittivity of 11.1 to 11.2 by axis. Of the structures in PBEsol, 12 began from random distortions, at charges of +2, +1 and 0. Where PBEsol left other forms near the best there, the lowest few were relaxed in r²SCAN+rVV10 too. That stage found no clearly lower state that is counted.", "Spin–orbit coupling is left out, and could move a level in the 6p shell of Bi by half an eV or more, though hardly one in its 6s shell. No run was made at a negative charge, since the search stops where PBEsol shows no level of the defect's own for more electrons, so such a state isn't ruled out. That near the valence-band top, and at so high a charge, (+2/+1) may not lie in the gap at all, given the error of the correction for the cell's size.", "Only the nearest neighbours are listed, so longer bonds may be left out.", "Every value leaves out spin–orbit coupling, which in r²SCAN+rVV10 narrows the host's gap by 0.17 eV (17%).", "The host was relaxed with its symmetry kept. On a coarser k-mesh that both codes took, VASP's gap with the supercell's PAW files differs from our DFT code's in HSE06 by +0.025 eV (+1.9%), and in DD-RSH-CAM by +0.101 eV (+7.2%). The conduction-band bottom is set by our DFT code's gap, so depths below it from VASP's cells would change by as much against VASP's own.", "DD-RSH-CAM's share of exact exchange comes from the electronic permittivity in r²SCAN, and wasn't made self-consistent. Fitted to the screening in the random-phase approximation on r²SCAN's bands, its inverse range is 1.17 Å⁻¹.", "The search can still miss a lower structure. In 91 settled defects of a random sample, twelve further random starting structures at each charge that they held lowered the least energy at some Fermi level by over 0.1 eV in 11, in r²SCAN's first supercell. The median of those falls was 0.4 eV (17% of the gap), and the largest 1.9 eV. Counting unstable charges too, 27 of 424 states fell by over 0.1 eV. This record's values include no such further random structures.", "To scale any error here, 0.1 eV is 7.5% of this crystal's gap in HSE06. The tests and other runs of ours that the methods' notes cite mostly used earlier builds of the programs."], "on r²SCAN+rVV10": ["Aligned by the mean electrostatic potential, HSE06's valence-band top lies 0.25 eV below r²SCAN+rVV10's, and its conduction-band bottom 0.06 eV above r²SCAN+rVV10's, whose gap is 1.02 eV with the supercell's settings. Unless it is said below, a deep level stays put while those edges move, so its depth changes by that edge's shift.", "With r²SCAN+rVV10, VASP also relaxed the states that are stable or nearly so in a larger supercell, of 96 atoms whose images lie 14.5 Å apart, and corrected them likewise. That changed their energies by −0.10 eV at +2, −0.03 eV at +1 and +0.03 eV at 0. In that cell they and the perfect crystal were last relaxed with four k-points in place of one, which by itself changed their energies by up to 0.08 eV. The results include those changes, while the structures and the relaxation that follows a capture are the first cell's. Any other charge takes the change of the nearest one that was repeated. Counting from the valence-band top, the first cell alone gave (+2/+1) at 0.05 eV; (+1/0) at 0.54 eV.", "At a charge of +2, it has 2 As at 2.75 Å and 2 Sb at 2.86 Å, where Al had 2 As at 2.50 Å and 2 Sb at 2.63 Å. At a charge of +1, with one unpaired electron and 56% of the atoms' spin on two As, it has 2 As at 2.82 Å and 2 Sb at 2.89 Å, where Al had 2 As at 2.50 Å and 2 Sb at 2.63 Å. At a charge of 0, it has 2 As at 2.86 Å and 2 Sb at 2.91 Å, where Al had 2 As at 2.50 Å and 2 Sb at 2.63 Å.", "These energies put the crystal 37 meV per atom above its competing phases of other formulas, so it is taken as level with them, which narrows the chemical potentials' range or fixes them.", "At a charge of +1 the defect can capture an electron from the conduction-band bottom, which frees 0.73 eV. The atoms then move, by 2.4 amu^½ Å in mass-weighted distance, and give 0.14 eV to phonons, so the emission peaks at 0.60 eV. Of that relaxation, 0.03 eV is the correction for the cell's size, mostly for the ions' polarisation beyond it. The motion and its forces are only those within the cell. By the forces that set off that motion, the phonons' mean energy is 29 meV, and so the Huang–Rhys factor is 4.7. That makes the band 0.15 eV wide at half its height in the cold, and 0.21 eV at 300 K. The two states' parabolas cross 0.64 eV up, which is the classical barrier to capture without light. Any error in HSE06's gap passes into these energies. Stiff modes rule the phonons' mean energy, so the Huang–Rhys factor is a lower bound. In our tests of an earlier version of this method in GaN, emission peaks were 0.15 to 0.9 eV too low, or 4 to 26% of its gap.", "The level (+2/+1) lies inside r²SCAN's own valence band, and would leave the gap if it moved with that edge to HSE06's.", "The chemical potentials rest on energies at 0 K in r²SCAN+rVV10, by our DFT code, of the elements, the host and any competing phases, each relaxed within its symmetry and searched for lower magnetic states in small cells. Those phases were picked from lists of known and predicted crystals by earlier calculations and learned potentials' estimates, so one may have been missed. Unmeasured cells that seem to be only the host with a little of the guest weren't counted.", "The formation energy depends only on the difference between the two chemical potentials, and other pairs may give the same.", "The potentials depend on a compound of which our lists have no measured structure. If it isn't really so stable, the defect would usually cost less."], "on HSE06": ["Our DFT code then relaxed the perfect cell and three of the defect's structures in HSE06, on the same lattice but without dispersion forces. The perfect cell's atoms moved by up to 0.01 Å, which gained 0.01 eV, and the defect's structures were given the same moves beforehand. The valence-band top and the gap of 1.34 eV are HSE06's by our DFT code for the crystal's own cell, whose atoms were relaxed likewise, but on a k-mesh and with its symmetry kept. That widened the gap by 0.01 eV.", "At each structure's end our DFT code searched for a lower electronic state, with the net spin free. The atoms were held in that search, so it can miss a state that is lower only once they have moved. For the states that count it found none more than 0.03 eV lower.", "With r²SCAN+rVV10, VASP also relaxed the states that are stable or nearly so in a larger supercell, of 96 atoms whose images lie 14.5 Å apart, and corrected them likewise. That changed their energies by −0.10 eV at +2, −0.03 eV at +1 and +0.03 eV at 0. In that cell they and the perfect crystal were last relaxed with four k-points in place of one, which by itself changed their energies by up to 0.08 eV. HSE06 wasn't run in that cell, and its energies at those charges are given the same changes. Any other charge takes the change of the nearest one that was repeated.", "As the Fermi level rises through the gap, the defect's charge goes from +2 to +1, then 0. (+2/+1) lies 0.15 eV above the valence-band top and 1.19 eV below the conduction-band bottom. (+1/0) lies 0.58 eV above the valence-band top and 0.76 eV below the conduction-band bottom. No negative state was found to be stable in the gap.", "Counting from the valence-band top, the study from r²SCAN+rVV10's energies, in HSE06's gap of 1.33 eV on r²SCAN's structure, has (+2/+1) at 0.13 eV; (+1/0) at 0.60 eV.", "At a charge of +2, it has 2 As at 2.72 Å and 2 Sb at 2.84 Å, where Al had 2 As at 2.50 Å and 2 Sb at 2.62 Å. At a charge of +1, with one unpaired electron and 61% of the atoms' spin on two As and two Sb, it has 2 As at 2.81 Å and 2 Sb at 2.87 Å, where Al had 2 As at 2.50 Å and 2 Sb at 2.62 Å. At a charge of 0, it has 2 As at 2.85 to 2.87 Å and 2 Sb at 2.89 Å, where Al had 2 As at 2.50 Å and 2 Sb at 2.62 Å.", "The defect's own relaxation in HSE06 gained 0.01 eV at +2, 0.00 eV at +1 and 0.01 eV at 0.", "At a charge of +1 the defect can capture an electron from the conduction-band bottom, which frees 0.76 eV. The atoms then move, by 2.4 amu^½ Å in mass-weighted distance, and give 0.14 eV to phonons, so the emission peaks at 0.62 eV. Of that relaxation, 0.03 eV is the correction for the cell's size, mostly for the ions' polarisation beyond it. The motion and its forces are only those within the cell. By the forces that set off that motion, the phonons' mean energy is 30 meV, and so the Huang–Rhys factor is 4.8. That makes the band 0.15 eV wide at half its height in the cold, and 0.21 eV at 300 K. The two states' parabolas cross 0.67 eV up, which is the classical barrier to capture without light. Any error in HSE06's gap passes into these energies. Stiff modes rule the phonons' mean energy, so the Huang–Rhys factor is a lower bound. This hybrid's light, as it's calculated here, wasn't checked against measurement."], "on DD-RSH-CAM": ["Our DFT code then relaxed the perfect cell and three of the defect's structures in DD-RSH-CAM, on the same lattice but without dispersion forces. The perfect cell's atoms moved by up to 0.01 Å, which gained 0.00 eV, and the defect's structures were given the same moves beforehand. The valence-band top and the gap of 1.42 eV are DD-RSH-CAM's by our DFT code for the crystal's own cell, whose atoms were relaxed likewise, but on a k-mesh and with its symmetry kept. That widened the gap by 0.01 eV. DD-RSH-CAM's share of exact exchange falls from 100% at short range to 11% at long range, which is the inverse of the crystal's electronic permittivity, and is half way between at 0.4 Å.", "At each structure's end our DFT code searched for a lower electronic state, with the net spin free. The atoms were held in that search, so it can miss a state that is lower only once they have moved. For the states that count it found none more than 0.03 eV lower.", "With r²SCAN+rVV10, VASP also relaxed the states that are stable or nearly so in a larger supercell, of 96 atoms whose images lie 14.5 Å apart, and corrected them likewise. That changed their energies by −0.10 eV at +2, −0.03 eV at +1 and +0.03 eV at 0. In that cell they and the perfect crystal were last relaxed with four k-points in place of one, which by itself changed their energies by up to 0.08 eV. DD-RSH-CAM wasn't run in that cell, and its energies at those charges are given the same changes. Any other charge takes the change of the nearest one that was repeated.", "As the Fermi level rises through the gap, the defect's charge goes from +2 to +1, then 0. (+2/+1) lies 0.21 eV above the valence-band top and 1.21 eV below the conduction-band bottom. (+1/0) lies 0.64 eV above the valence-band top and 0.79 eV below the conduction-band bottom. No negative state was found to be stable in the gap.", "Counting from the valence-band top, the study from r²SCAN+rVV10's energies, in HSE06's gap of 1.3 eV, has (+2/+1) at 0.13 eV; (+1/0) at 0.60 eV. That puts (+2/+1) 1.20 eV and (+1/0) 0.73 eV below HSE06's conduction-band bottom.", "At a charge of +2, it has 2 As at 2.73 Å and 2 Sb at 2.84 Å, where Al had 2 As at 2.50 Å and 2 Sb at 2.62 Å. At a charge of +1, with one unpaired electron and 52% of the atoms' spin on two As and one Sb, it has 2 As at 2.81 Å and 2 Sb at 2.88 Å, where Al had 2 As at 2.50 Å and 2 Sb at 2.62 Å. At a charge of 0, it has 2 As at 2.85 to 2.88 Å and 2 Sb at 2.90 Å, where Al had 2 As at 2.50 Å and 2 Sb at 2.62 Å.", "The defect's own relaxation in DD-RSH-CAM gained 0.01 eV at +2, 0.00 eV at +1 and 0.00 eV at 0.", "At a charge of +1 the defect can capture an electron from the conduction-band bottom, which frees 0.79 eV. The atoms then move, by 2.4 amu^½ Å in mass-weighted distance, and give 0.14 eV to phonons, so the emission peaks at 0.65 eV. Of that relaxation, 0.03 eV is the correction for the cell's size, mostly for the ions' polarisation beyond it. The motion and its forces are only those within the cell. By the forces that set off that motion, the phonons' mean energy is 30 meV, and so the Huang–Rhys factor is 4.8. That makes the band 0.15 eV wide at half its height in the cold, and 0.21 eV at 300 K. The two states' parabolas cross 0.74 eV up, which is the classical barrier to capture without light. Any error in DD-RSH-CAM's gap passes into these energies. Stiff modes rule the phonons' mean energy, so the Huang–Rhys factor is a lower bound. This hybrid's light, as it's calculated here, wasn't checked against measurement."]}, "run_times": ["HSE06 single point, with a search for lower states, in our DFT code, 2 runs (48 atoms): 74 to 80 s each on 8 vCPUs (AMD EPYC, Intel Xeon).", "HSE06 relaxation, with a search for lower states, in our DFT code, 4 runs (48 atoms): 55 to 249 s each on 8 vCPUs (AMD EPYC).", "HSE06 band edges of the host in our DFT code (4 atoms): 5 s on 16 vCPUs (AMD EPYC).", "HSE06 relaxation of the host's own cell in our DFT code (4 atoms): 9 s on 8 vCPUs (AMD EPYC).", "HSE06 band edges of the host in our DFT code (4 atoms): 7 s on 8 vCPUs (AMD EPYC).", "DD-RSH-CAM single point, with a search for lower states, in our DFT code, 2 runs (48 atoms): 55 to 116 s each on 8 vCPUs (AMD EPYC).", "DD-RSH-CAM relaxation, with a search for lower states, in our DFT code, 4 runs (48 atoms): 111 to 637 s each on 8 vCPUs (AMD EPYC, Intel Xeon).", "DD-RSH-CAM band edges of the host in our DFT code (4 atoms): 6 s on 16 vCPUs (AMD EPYC).", "DD-RSH-CAM relaxation of the host's own cell in our DFT code (4 atoms): 16 s on 8 vCPUs (Intel Xeon).", "DD-RSH-CAM band edges of the host in our DFT code (4 atoms): 11 s on 8 vCPUs (AMD EPYC).", "HSE06 single point of a reference in our DFT code, 2 runs (1 to 2 atoms): 11 to 16 s each on 8 vCPUs (AMD EPYC).", "r²SCAN+rVV10 single point, with a search for lower states, in our DFT code, 4 runs (48 atoms): 30 to 112 s each on 8 vCPUs (AMD EPYC, Intel Xeon).", "r²SCAN+rVV10 single point of a reference in our DFT code, 2 runs (1 to 2 atoms): 4 s each on 8 vCPUs (AMD EPYC).", "G₀W₀ of the host in our DFT code (4 atoms): 9 s on 16 vCPUs (AMD EPYC).", "G₀W₀ of a doped supercell in our DFT code, 2 runs (48 atoms): 39 to 178 s each on 16 vCPUs (AMD EPYC, Intel Xeon)."]}